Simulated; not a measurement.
{"formula": "HoAl", "space_group": "Pbcm", "property": "relaxed structure and formation energy", "method": {"name": "r²SCAN", "program": "our DFT code", "known_error": "On compounds of trivalent lanthanides with 4f in the core in our tests, it missed measured volumes by 1.5% and five formation enthalpies by 0.1 eV per atom on average. Its competing phases and elements may have used one too. Put on one zero, their energies agreed within 0.13 meV per atom in nine of ten, but about one magnetic run in fifty ended in another state."}, "notes": ["A learned potential took the relaxation's first steps, and DFT finished it. No distortion of lower symmetry was looked for, except any that an order of spins or orbitals brings, so the crystal may be unstable against one.", "The hull is built from a list of measured and predicted phases of these elements, in the same method. Most of those were relaxed by a learned potential and then loosely by DFT, which in a few left the potential's cell as it was.", "The states at the Fermi level are averaged over about 0.1 eV.", "A label such as Ho1 counts that element's sites, in the structure's order.", "Ho is calculated as trivalent, with its 4f electrons held in the core, so their moment and levels are left out. Its PAW file is pslibrary's, regenerated with an added f projector that was set by agreement with VASP."], "caution": "Some of these results are doubtful; see the notes after them.", "values": {"formation_energy_eV_per_atom": -0.475, "energy_above_hull_meV_per_atom": 0, "band_gap_eV": 0.0, "states_at_fermi_level_per_eV_per_atom": 0.57, "unenhanced_sommerfeld_coefficient_mJ_per_K2_per_mol_of_atoms": 1.35, "density_g_per_cm3": 6.97, "volume_Å3_per_atom": 22.87, "magnetic_order_without_4f_moments": "none", "dimensions_of_bonding": 3, "is_polar": false, "nearest_neighbours_Å": {"Al–Al": 2.71, "Ho–Al": 3.03}, "neighbours": {"Ho1": "8 Al at 3.03 to 3.51 Å and 5 Ho (1 at 3.26, 2 at 3.36 and 2 at 3.55 Å)", "Ho2": "8 Al at 3.04 to 3.36 Å and 5 Ho (1 at 3.26, 2 at 3.38 and 2 at 3.55 Å)", "Al1": "4 Al (2 at 2.71 and 2 at 2.79 Å) and 8 Ho at 3.19 to 3.51 Å [icosahedron]", "Al2": "2 Al at 2.71 Å (62° apart) and 8 Ho at 3.03 to 3.26 Å"}, "lowest_mixture_of_other_formulas": [{"formula": "Ho2Al", "space_group": "Pnma", "share_of_atoms": 0.5, "formation_energy_eV_per_atom": -0.337, "structure_is_from": "the Materials Project"}, {"formula": "HoAl2", "space_group": "Fd-3m", "share_of_atoms": 0.5, "formation_energy_eV_per_atom": -0.58, "structure_is_from": "the Materials Project"}], "energy_above_that_mixture_meV_per_atom": -17}, "measured": ["The measured magnetic order is ferromagnetic, at 4.2 K, by magnetisation measurements (Barbara et al., Journal of Applied Physics, 1968). The calculation holds the 4f electrons of Ho in the core, and so leaves out their moments.", "The measured Curie temperature is 26 K, by magnetisation measurements (Barbara et al., Journal of Applied Physics, 1968). The calculation holds the 4f electrons of Ho in the core, and so leaves out their moments.", "A real order can be non-collinear, or repeat over a longer distance than any of the few arrangements that are calculated.", "Measured: density 6.892 g/cm³ (X-ray density)."], "structure": {"cell": {"a": 5.792, "b": 11.332, "c": 5.574}, "sites": [["Ho", "4d", 0.0983, 0.1671, 0.25], ["Ho", "4d", 0.3373, 0.4846, 0.25], ["Al", "4c", 0.5668, 0.25, 0], ["Al", "4d", 0.1621, 0.9013, 0.25]], "relaxed_in": "r²SCAN", "before_relaxation": {"source": "a calculated one from the Materials Project", "space_group": "Pbcm", "cell": {"a": 5.792, "b": 11.333, "c": 5.574}, "sites": [["Ho", "4d", 0.0997, 0.1675, 0.25], ["Ho", "4d", 0.3378, 0.4844, 0.25], ["Al", "4c", 0.5692, 0.25, 0], ["Al", "4d", 0.1616, 0.9018, 0.25]]}}, "notes_on_the_results": {"notes": ["The formation energy is relative to hcp Ho (with weak ferromagnetic 5d moments in r²SCAN; another order or stacking of that metal may lie slightly lower) and fcc Al.", "Learned potentials relaxed some other structures of this formula and put them higher, and DFT didn't calculate them, so one may still be lower. The nearest are in space groups Cmcm and Pm-3m, and are estimated to lie about 10 and 45 meV per atom higher.", "The relaxed crystal is itself among the listed phases, one from the Materials Project, and the Materials Project or the COD lists a sample in its space group.", "Formation energies here have false steps from one lanthanide to the next. The energy above the hull mostly cancels these steps. These calculations overstate the lanthanides' contraction. In our r²SCAN tests against measured cells, insulators' volumes were typically 2% too large with Pr or Nd and 1 to 2% too small with Dy to Tm, against 0.5% too large with Y, La or Lu.", "No lower state came from starting with parallel or opposed spins.", "In r²SCAN the crystal came out without moments, but a metal with much Ho can have a lower state with weak 5d moments, as the element has. Its formation energy, and any height above the hull, would then be slightly too high."]}, "run_times": {"relaxation_and_ground_state": ["The learned potential PET-OMat, first guess at the structure, which DFT may not use (16 atoms): 13 s on 4 vCPUs (AMD EPYC).", "Our DFT code, r²SCAN single point, 2 runs (16 atoms): 13 s (100 k-points, light settings) and 24 s (24 k-points, spin-polarised) on 4 vCPUs (AMD EPYC).", "Our DFT code, r²SCAN single point, 9 runs (16 atoms): from 9 s to 17 s (both of those: 100 k-points, spin-polarised, light settings) on 16 vCPUs (AMD EPYC), summing to 2.0 min.", "Our DFT code, r²SCAN relaxation (16 atoms, 120 k-points, 6 steps): 14 s on 16 vCPUs (AMD EPYC).", "Our DFT code, r²SCAN single point with band energies (16 atoms, 144 k-points, bands at 133 k-points): 14 s on 16 vCPUs (AMD EPYC).", "Together these used 43 vCPU-minutes."]}}